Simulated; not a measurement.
{"formula": "MgSiO3", "space_group": "R-3", "property": "the elastic constants, and the bulk, shear and Young's moduli", "method": {"name": "small strains, starting from the crystal as relaxed in r²SCAN", "program": "VASP 6.6.1", "run_in": "r²SCAN", "as_run": ["VASP strained the relaxed crystal, in r²SCAN."], "in_general": "The cell is strained slightly along each independent direction, its atoms are relaxed, and the elastic constants are read from the stresses, in the ground state's own method and magnetic order. The moduli are Hill's means for a dense polycrystal at 0 K. They say how a perfect crystal gives at first, and nothing of when it yields or breaks. Our DFT code, VASP or ABINIT gives the forces and stresses, and our own scripts fit the constants to them. Outside our DFT code they also relax the atoms, and they correct VASP's stress for its cutoff."}, "notes": ["VASP strained the relaxed crystal, in r²SCAN."], "structure": {"cell": {"a": 4.729, "c": 13.536}, "sites": [["Mg", "6c", 0, 0, 0.1406], ["Si", "6c", 0, 0, 0.3424], ["O", "18f", 0.0115, 0.3805, 0.9262]], "relaxed_in": "r²SCAN", "starting_structure": "a calculated one from the Materials Project"}, "values": {"bulk_modulus_in_GPa": 214, "shear_modulus_in_GPa": 136, "Young's_modulus_in_GPa": 337}, "notes_on_the_results": {"notes": ["Elastic constants in GPa (atoms relaxed under strains of about 1%, x along a and y in the plane of a and b): C₁₁ = 469, C₁₂ = 152, C₁₃ = 82.1, C₃₃ = 381, C₄₄ = 111, C₁₄ = 17.3, C₁₅ = 28.6.", "A polycrystal, by Hill's mean: bulk modulus 214 GPa, shear modulus 136 GPa, Young's modulus 337 GPa, Poisson's ratio 0.24."]}, "run_times": {"this_calculation": ["The learned potential PET-OMat, finite-difference Hessian to precondition DFT's relaxation, 4 runs (10 atoms): 10 to 12 s each on 4 vCPUs (Intel Xeon), summing to 43 s.", "VASP, r²SCAN relaxation in a fixed cell for the elastic constants, 4 runs (10 atoms, 6×6×6 k-mesh, 3 steps): 3.2 to 4.8 min each on 16 vCPUs, summing to 15 min.", "Together these used 4.1 vCPU-hours."]}}